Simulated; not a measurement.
{"conductor": "Cu (fcc)", "boundary": "Σ3 (77-5)/(-1 -1 11)[1-10] asymmetric tilt boundary", "disorientation_deg": 60.0, "series": ["The resistance of grain boundaries in Cu (fcc): the misorientation of the (111) twin, on other planes through [1-10]", "The resistance of the Σ3 (77-5)/(-1 -1 11)[1-10] asymmetric tilt boundary in cubic conductors"], "method": "Landauer transmission at zero bias between two semi-infinite perfect crystals, from plane-wave PAW DFT in our DFT code, in r²SCAN, PBEsol and LAK (the meta-GGA of Lebeda, Aschebrock and Kümmel), all on one structure. The junction's potential comes from a slab of 170 atoms, with about 15 Å or more of each crystal, k-points that span 38 Å or more, a Gaussian smearing of 0.1 eV and no search for lower electronic states. The program then solved that slab again with Fermi–Dirac occupations at 300 K, on k-points that it chose for an error of 1% in the resistance (528 inequivalent ones in r²SCAN, where the table of runs counts the first run's). Each crystal's potential comes from a bulk run of its own. The plane waves fade out smoothly around 450 eV in r²SCAN, 360 eV in PBEsol and 570 eV in LAK. The conductance per area, G, is averaged over the electrons' energies at 300 K, with the atoms at rest, and is summed over 978 inequivalent k-points in r²SCAN, which the program refined. With G₁ and G₂ the perfect crystals' ballistic conductances, the specific resistance is 1/G − (1/G₁ + 1/G₂)/2, a formula that takes the arriving electrons' directions to be randomised. 1 fΩ m² is 10⁻¹⁵ Ω m².", "structure_found_by": "The clean boundary is flat, ordered and at 0 K. 5,936 trials on interatomic potentials, ranked by the learned potential PET-MAD, proposed its forms. r²SCAN relaxed the best in a periodic bicrystal, whose boundaries are about 12 Å apart, and this is the lowest that ended soundly, or the simplest that ties with it. It was then set between two perfect crystals at r²SCAN's lattice, which were held at the offset of that bicrystal's grains, and r²SCAN relaxed the 25 Å between them again, in a slab with about 7 Å or more of each.", "tests": "On 15 ordered grain boundaries in 11 conductors, 25 Å of each crystal in the slab changed the resistance by at most 0.5%. Relaxing a region about 10 Å thicker around each of those boundaries changed its resistance by at most 2%. As a second code, SIESTA with TBtrans repeated 200 of our smaller ordered boundaries in PBEsol, on the same structures and by the same formula. Of those, 95 had a guest, and 183 were drawn at random. It gave no result on 2 more. Our DFT code's whole resistance differed from SIESTA's by a median 1.3%, and by at most 20%.", "lab_check": "This method missed its lab check. As a share of what measured polycrystals show for each boundary crossed, which is itself uncertain by up to twofold, the median resistance of clean coincidence boundaries was about 90% in Al, 20% in Cu and 20% in Ni. Against less certain measurements it was about 50% in Au and 80% in Mo. Aluminium's coherent twin resisted 9 times as much as in its one measurement, in each of two programs. Earlier studies by this method missed too, as real boundaries in bulk metals resisted more than the calculated ones.", "doubts": ["Some of these results are doubtful; see the notes after them."], "results": {"r²SCAN": {"specific_resistance_fOhm_m2": 0.121, "conductance_per_fOhm_m2": 0.9853, "perfect_crystal's_ballistic_conductance_per_fOhm_m2": 1.12, "percent_of_channels_reflected": 11.9, "percent_that_must_reflect_for_want_of_a_channel_at_the_same_wavevector_of_this_cell": 6.0, "program's_estimate_of_the_k_sum's_error_in_the_conductance_percent": 0.3}, "PBEsol": {"specific_resistance_fOhm_m2": 0.121, "conductance_per_fOhm_m2": 0.9863, "perfect_crystal's_ballistic_conductance_per_fOhm_m2": 1.12, "percent_of_channels_reflected": 11.9, "percent_that_must_reflect_for_want_of_a_channel_at_the_same_wavevector_of_this_cell": 6.0, "program's_estimate_of_the_k_sum's_error_in_the_conductance_percent": 0.2}, "LAK": {"specific_resistance_fOhm_m2": 0.123, "conductance_per_fOhm_m2": 0.9813, "perfect_crystal's_ballistic_conductance_per_fOhm_m2": {"lower grain": 1.12, "upper grain": 1.11}, "percent_of_channels_reflected": {"lower grain": 12.3, "upper grain": 11.9}, "percent_that_must_reflect_for_want_of_a_channel_at_the_same_wavevector_of_this_cell": {"lower grain": 6.0, "upper grain": 6.0}, "program's_estimate_of_the_k_sum's_error_in_the_conductance_percent": 0.3}}, "range_across_methods_as_percent_of_their_mean": 2.1, "resistivity_that_one_such_boundary_across_a_line_every_10_nm_would_add_uOhm_cm": {"r²SCAN": 1.21, "PBEsol": 1.21, "LAK": 1.23}, "the_boundary": {"about": "In r²SCAN, for the clean boundary in the periodic bicrystal. A bond joins atoms within 3.05 Å. An atom is disturbed if its neighbours lie, as a root mean square, over a tenth of the shortest bond from their places in either grain. The grains are distorted even in their middles, so the bicrystal's two boundaries interact. ", "lattice_constants_A": [3.576, 3.576, 3.576], "energy_J_m2": 0.659, "excess_volume_A3_per_A2": 0.16, "repeat's_area_A2": 35.4, "the_boundary's_plane_is": "no mirror or glide plane", "disturbed_atoms_per_nm2": 39.5, "net_bonds_missing_per_nm2": 5.6, "shortest_distances_A": {"bicrystal": {"Cu–Cu": 2.39}, "bulk": {"Cu–Cu": 2.53}}}, "its_electrons": {"method": "r²SCAN", "percent_reflected_at_0.15_eV_below_the_Fermi_level_at_it_and_0.15_eV_above": [11, 12, 13], "least_and_most_Bader_charge_e": {"between_the_crystals": {"Cu": [-0.04, 0.03]}, "in_the_lower_crystal": {"Cu": 0.0}}}, "structure": {"repeat_in_the_plane_A": [[2.5284, 0.0, 0.0], [1.2642, 14.0205, 0.0]], "lower_crystal": {"fills_the_heights_below_A": 0.884, "vectors_A": [[-2.5284, 0.0, 0.0], [-1.2642, -14.0205, 0.0], [-1.2642, -2.1658, 0.3224]], "atoms_A": [["Cu", 0.632, 1.083, 6.849]]}, "atoms_between_A": [["Cu", 3.16, 12.024, 1.045], ["Cu", 1.896, 9.858, 1.372], ["Cu", 3.16, 7.698, 1.7], ["Cu", 1.896, 5.535, 2.017], ["Cu", 0.632, 3.36, 2.326], ["Cu", 1.896, 1.189, 2.651], ["Cu", 1.896, 13.045, 2.98], ["Cu", 3.16, 10.881, 3.305], ["Cu", 1.896, 8.727, 3.644], ["Cu", 0.632, 6.57, 3.964], ["Cu", 1.896, 4.384, 4.249], ["Cu", 0.632, 2.209, 4.575], ["Cu", 1.896, 0.048, 4.916], ["Cu", 1.896, 11.897, 5.233], ["Cu", 3.16, 9.746, 5.592], ["Cu", 1.896, 7.615, 5.929], ["Cu", 0.632, 5.411, 6.169], ["Cu", 1.896, 3.225, 6.487], ["Cu", 0.632, 1.077, 6.854], ["Cu", 3.16, 12.903, 7.153], ["Cu", 1.896, 10.746, 7.516], ["Cu", 3.16, 8.663, 7.962], ["Cu", 1.896, 6.441, 8.086], ["Cu", 0.632, 4.232, 8.38], ["Cu", 1.896, 2.128, 8.816], ["Cu", 1.896, 13.925, 9.045], ["Cu", 3.16, 11.672, 9.418], ["Cu", 3.16, 7.378, 10.049], ["Cu", 1.896, 5.21, 10.229], ["Cu", 1.896, 9.619, 10.182], ["Cu", 0.632, 3.193, 10.872], ["Cu", 1.896, 0.96, 10.959], ["Cu", 1.896, 12.766, 11.197], ["Cu", 0.632, 5.931, 12.147], ["Cu", 3.16, 8.478, 12.168], ["Cu", 3.16, 10.925, 12.263], ["Cu", 0.632, 1.863, 12.927], ["Cu", 3.16, 13.658, 13.059], ["Cu", 1.896, 4.066, 13.188], ["Cu", 1.896, 7.065, 13.859], ["Cu", 1.896, 9.542, 14.061], ["Cu", 1.896, 11.967, 14.358], ["Cu", 0.632, 0.482, 14.958], ["Cu", 0.632, 2.952, 15.106], ["Cu", 0.632, 5.409, 15.208], ["Cu", 3.16, 8.032, 15.726], ["Cu", 3.16, 10.507, 16.028], ["Cu", 3.16, 12.953, 16.395], ["Cu", 1.896, 1.524, 16.786], ["Cu", 1.896, 4.027, 16.987], ["Cu", 1.896, 6.483, 17.232], ["Cu", 1.896, 9.013, 17.65], ["Cu", 1.896, 11.499, 17.997], ["Cu", 1.896, 14.016, 18.315], ["Cu", 0.632, 2.552, 18.655], ["Cu", 0.632, 5.042, 18.923], ["Cu", 3.16, 7.513, 19.221], ["Cu", 3.16, 10.021, 19.594], ["Cu", 3.16, 12.538, 19.918], ["Cu", 1.896, 1.038, 20.234], ["Cu", 1.896, 3.561, 20.565], ["Cu", 1.896, 6.052, 20.867], ["Cu", 1.896, 8.538, 21.184], ["Cu", 1.896, 11.055, 21.522], ["Cu", 1.896, 13.57, 21.842], ["Cu", 0.632, 2.061, 22.166], ["Cu", 0.632, 4.571, 22.492], ["Cu", 3.16, 7.069, 22.807], ["Cu", 3.16, 9.572, 23.123], ["Cu", 3.16, 12.085, 23.453], ["Cu", 1.896, 0.573, 23.773], ["Cu", 1.896, 3.081, 24.098], ["Cu", 1.896, 5.589, 24.422], ["Cu", 1.896, 8.095, 24.74], ["Cu", 1.896, 10.6, 25.059], ["Cu", 1.896, 13.11, 25.386]], "upper_crystal": {"fills_the_heights_above_A": 25.545, "vectors_A": [[2.5284, 0.0, 0.0], [1.2642, 14.0205, 0.0], [0.0, 2.5077, 0.3224]], "atoms_A": [["Cu", 0.632, 7.524, 19.258]]}}, "notes_on_the_results": {"doubts": ["The bicrystal in which it was searched was distorted even in its grains' middles, so thicker grains may have another form."]}, "run_times": ["r²SCAN relaxation between two leads, in our DFT code (120 atoms): 16 s on one H200.", "r²SCAN transmission in our DFT code (170 atoms): 3,764 s on one H200.", "PBEsol transmission in our DFT code (170 atoms): 1,788 s on one H200.", "LAK transmission in our DFT code (170 atoms): 5,142 s on one H200."]}